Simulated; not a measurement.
{"step": "tmeda* → CH3N(CH2)CH2CH2N(CH3)CH3* + H*", "abbreviations": {"tmeda": "tetramethylethylenediamine, C6H16N2"}, "face": "CoAl(110)", "about": "Part of a network of reactions for the thermal atomic layer deposition of CoAl on itself. The slab was cut from the crystal at rev-vdW-DF2's lattice (a = 2.839 Å), and is 6.2 Å thick, with its lowest 50% of atoms held and Al and Co outermost. It's the face that NiAl and RhAl have lowest in rev-vdW-DF2, and its surface energy is 5% above that of CoAl's own lowest, (210), at the middle of the film's range of chemical potentials. In rev-vdW-DF2's tests of this slab with Cl, CO and an adatom, a finer k-mesh than the energies' moved an energy of adsorption by up to 0.02 eV (0.8%), a wider cell (where the site was the same) by 0.006 eV (0.3%), and more held layers by 0.04 eV (1.9%), where the percentages are of those energies' mean size. The clean slab has no moment in rev-vdW-DF2, but r²SCAN+rVV10 has a magnetic state that is 41 meV an atom lower, which isn't used.", "method": "Plane-wave PAW DFT in our DFT code. rev-vdW-DF2 made the structures and vibrations, from starts that learned potentials proposed, and r²SCAN+rVV10, optB88-vdW and RPBE are single points on those structures. optB88-vdW is close kin to rev-vdW-DF2, so their agreement shows little, and RPBE has no dispersion, so it binds large fragments too weakly. A star marks what is adsorbed. Each fragment is alone in its cell on a clean face, where a film that grows is crowded and rough. Energies are electronic, with no zero-point energy unless they say so. The slab is Al32Co32, with its lowest 32 atoms held, in a cell of 0.91 nm² by 25 Å, with a dipole correction. Its k-mesh is 2×2 shifted for structures and 3×3 shifted for energies, which are extrapolated from a Gaussian smearing of 0.2 eV. Each energy had a search for lower electronic states. rev-vdW-DF2's also tested for a magnet, and the other methods have spin only where it found one. Wavenumbers are with the slab held still, so by the reduced mass the stretch of a bond to one of its atoms is too low, by up to about half where that atom is much the lighter. Reactants and products are each at their lowest found, and apart, from runs that aren't among those timed here. Free molecules and solids were relaxed in rev-vdW-DF2 too, in cells and meshes of their own, and each method has one cutoff for them and the slab. Atoms count as bonded within 1.22 times the sum of their covalent radii plus 0.1 Å, and hollows of different stacking aren't told apart.", "search": "The learned potential PET-MAD began 18 scans and 40 guesses with the bonds half made, and refined the lowest, which it also tried at 24 other places. Another learned potential climbed from 32 copies of the lowest tops. DFT tried 3 of the lowest paths, and a lower one may exist. Moves between sites and conformers are taken to be faster than the step. One calculator jumped between all these structures, which is the likely cause of any warning on its trajectory's energy.", "known_errors": ["Against 15 barriers of small molecules on Ru, Rh, Ir and NiAl, derived from measurements (three are those of functionals that match molecular beams, one of them RPBE), the mean absolute error was 0.41 eV (46% of the mean size) in rev-vdW-DF2, 0.50 (55%) in r²SCAN+rVV10, 0.35 (39%) in optB88-vdW and 0.16 (18%) in RPBE. On average rev-vdW-DF2 put the 7 from the gas 0.56 eV (77%) too low, the 5 splittings on the surface 0.29 eV (31%) too low and the 3 recombinations 0.28 eV (22%) too high. In rev-vdW-DF2, 29 differences between them of over 0.2 eV (0.87 on average) were 58% off, and 86% had the right sign. So rev-vdW-DF2 missed our pass mark (0.2 eV and 25%, with differences under 50% off and 85% right in sign). RPBE met it. Trends between faces are barely tested. No measured case had a halogen, a precursor or a large ligand, or was on Mo or a silicide.", "A random 162 steps were searched again on PET-MAD alone, about three times as hard and from another seed. In rev-vdW-DF2 its top was over 0.1 eV lower (about 14% of a typical barrier) in 24, and that much higher in 11. Only 10 of the lower ones were converged saddles that lead to the products, and those were at most 0.5 eV lower.", "As a test of the program alone, VASP made r²SCAN+rVV10 single points on the same structures for 1099 steps of smaller fragments without spin. Its barriers differed from our DFT code's by a mean 0.004 eV (0.6% of their mean size), and by at most 0.03."], "outcome": "The top is a saddle that was converged on DFT's forces, with a negative curvature along its mode. DFT relaxations from its two sides gave the structures before and after it. Those could stop at 0.05 eV/Å, so either may be a shelf and no true minimum.", "top_above_the_reactants_eV": {"rev-vdW-DF2": 0.62, "r²SCAN+rVV10": 0.55, "optB88-vdW": 0.75, "RPBE": 0.8, "range": "0.25 eV, 37% of their mean size (0.20 eV without RPBE)"}, "top_above_the_free_molecule_eV": {"rev-vdW-DF2": -0.74, "r²SCAN+rVV10": -0.85, "optB88-vdW": -0.74, "RPBE": 1.05, "range": "1.90 eV, 225% of their mean size (0.11 eV without RPBE)", "signs": "differ, but only by RPBE's"}, "reaction_energy_eV": {"rev-vdW-DF2": -0.42, "r²SCAN+rVV10": -0.71, "optB88-vdW": -0.19, "RPBE": -0.19, "range": "0.52 eV, 138% of their mean size (0.52 eV without RPBE)", "signs": "agree"}, "rates": {"about": "By transition-state theory, at kT/h over the highest in free energy of the top and the two sides, with no tunnelling, diffusion or count of equivalent paths. Where two fragments meet, a constant is per site, and is to be multiplied by both coverages. The adsorbate's atoms vibrate harmonically on a rigid slab, with imaginary modes and those under 50 cm⁻¹ raised to that, which understates the entropy of what is loosely bound.", "°C": [200, 300, 400], "forward": {"rev-vdW-DF2_zero_point_change_to_the_top_eV": -0.15, "rev-vdW-DF2_prefactor_over_the_top_at_300_°C_per_s": "3.8e+12", "log10_rate_constant_per_s": {"rev-vdW-DF2": [7.5, 8.4, 9.1], "r²SCAN+rVV10": [8.3, 9.1, 9.7], "optB88-vdW": [6.2, 7.3, 8.2], "RPBE": [5.7, 6.9, 7.8], "range": [2.6, 2.2, 1.9], "range_without_RPBE": [2.1, 1.8, 1.5]}}, "backward": {"rev-vdW-DF2_zero_point_change_to_the_top_eV": 0.14, "rev-vdW-DF2_prefactor_over_the_top_at_300_°C_per_s": "3.4e+12", "log10_rate_constant_per_s": {"rev-vdW-DF2": [-0.1, 2.1, 3.7], "r²SCAN+rVV10": [-2.4, 0.2, 2.0], "optB88-vdW": [1.0, 3.0, 4.4], "RPBE": [0.5, 2.6, 4.1], "range": [3.4, 2.8, 2.4], "range_without_RPBE": [3.4, 2.8, 2.4]}}, "from_the_gas": {"about": "Of an ideal gas that is trapped at every collision, and then either leaves or takes this step, on 15 sites a nm².", "collisions_per_site_and_s_at_10_Pa": [7500.0, 6800.0, 6300.0], "log10_chance_per_collision": {"rev-vdW-DF2": [0.0, 0.0, -0.3], "r²SCAN+rVV10": [0.0, 0.0, -0.1], "optB88-vdW": [0.0, 0.0, -0.3], "RPBE": [-16.7, -14.8, -13.4], "range": [16.7, 14.8, 13.3], "range_without_RPBE": [0.0, 0.0, 0.2]}}}, "in_rev-vdW-DF2": {"apart": {"tmeda*": "N to 1 Al (×2)", "CH3N(CH2)CH2CH2N(CH3)CH3*": "C to 1 Al and 2 Co; H to 1 Co; N to 1 Al", "H*": "H to 2 Co"}, "along_the_path": {"before": {"eV_against_the_top_on_the_structures_mesh": -0.48, "parting_C6–H9_Å": 1.1, "bonded": "N to 1 Al (×2)"}, "top": {"eV_against_the_top_on_the_structures_mesh": 0.0, "parting_C6–H9_Å": 1.46, "bonded": "N to 1 Al (×2); C to 1 Co; H to 1 Co"}, "after": {"eV_against_the_top_on_the_structures_mesh": -0.74, "parting_C6–H9_Å": 2.3, "bonded": "N to 1 Al (×2); C to 1 Co; H to 1 Al and 2 Co"}}, "at_the_top": {"bonds_to_the_slab_Å": {"N5–Al(s)": [2.23], "C6–Co(s)": [2.15], "H9–Co(s)": [1.54], "N16–Al(s)": [2.38]}, "own_bonds_Å": {"C1–N5": 1.48, "N5–C6": 1.49, "N5–C10": 1.48, "C10–C13": 1.53, "C13–N16": 1.48, "N16–C17": 1.47, "N16–C21": 1.47}, "bader_charge_e": -0.46, "bader_charges_e": {"C1": 0.29, "N5": -1.07, "C6": 0.11, "C10": 0.28, "C13": 0.29, "N16": -1.05, "C17": 0.28, "C21": 0.29}, "work_function_eV": {"clean": 5.0, "with_it": 3.15}, "d_band_centre_of_the_bonded_atoms_when_clean_eV": -0.72, "largest_move_of_a_slab_atom_Å": 0.29, "wavenumbers_cm-1": "925i 65 91 96 117 147 161 173 187 234 249 270 279 292 336 382 411 431 446 488 515 581 706 796 805 867 950 987 1011 1030 1045 1060 1078 1112 1136 1147 1169 1175 1227 1240 1271 1299 1334 1374 1387 1392 1404 1409 1416 1417 1424 1427 1431 1438 1440 1448 1835 2833 2859 2870 2879 2883 2897 2903 2919 2975 2981 2990 3013 3023 3026 3029", "structure_Å": "C1 0.00 0.00 3.06; H2 -0.42 0.06 4.08; H3 -0.39 -0.89 2.55; H4 1.09 -0.11 3.11; N5 -0.36 1.20 2.28; C6 -1.83 1.26 2.07; H7 -2.20 2.28 2.23; H8 -2.34 0.63 2.82; H9 -2.40 0.31 1.12; C10 0.08 2.45 2.95; H11 -0.23 3.27 2.27; H12 -0.47 2.57 3.91; C13 1.59 2.50 3.17; H14 2.08 1.67 2.62; H15 1.84 2.38 4.24; N16 2.22 3.73 2.65; C17 3.64 3.71 3.03; H18 4.16 4.59 2.62; H19 3.75 3.69 4.13; H20 4.12 2.81 2.59; C21 1.60 4.95 3.22; H22 2.13 5.83 2.83; H23 0.56 5.04 2.91; H24 1.67 4.94 4.33; Al(s) 0.34 1.28 0.17; Co(s) -2.16 1.28 -0.05; Al(s) 2.03 3.64 0.29"}}, "notes": ["In RPBE the reactant lies above the free molecule at this structure, so that method's rates here mean little.", "No barrier was sought between the gas and its adsorbed state."], "run_times": ["a search for a fragment's poses with the learned potential PET-MAD (88 atoms): 593 s on 16 vCPUs (AMD EPYC).", "a search for a step's saddles with the learned potential PET-MAD (88 atoms): 786 s on 16 vCPUs (Intel Xeon).", "rev-vdW-DF2 search for a saddle and its ends in our DFT code, with the learned potential PET-MAD choosing the steps, 2 runs (88 atoms): 327 to 796 s each on 16 vCPUs (AMD EPYC).", "rev-vdW-DF2 relaxation of a slab in our DFT code (64 atoms): 17 s on 16 vCPUs (AMD EPYC).", "rev-vdW-DF2 single point on a slab in our DFT code, with a search for lower electronic states, 3 runs (64 to 88 atoms): 11 to 681 s each on 16 vCPUs (AMD EPYC, Intel Xeon).", "r²SCAN+rVV10 single point on a slab in our DFT code, with a search for lower electronic states, 2 runs (64 to 88 atoms): 66 to 164 s each on 16 vCPUs (AMD EPYC).", "optB88-vdW single point on a slab in our DFT code, with a search for lower electronic states, 2 runs (64 to 88 atoms): 23 to 44 s each on 16 vCPUs (AMD EPYC).", "RPBE single point on a slab in our DFT code, with a search for lower electronic states, 2 runs (64 to 88 atoms): 18 to 69 s each on 16 vCPUs (AMD EPYC).", "searches for saddles and their ends with a learned potential, and not DFT (88 atoms): 32 s on one shared H100.", "rev-vdW-DF2 force constants of an adsorbate by finite differences in our DFT code, 4 runs (88 atoms): 342 to 415 s each on 16 vCPUs (AMD EPYC)."]}